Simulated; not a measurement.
{"formula": "Si(CN2)2", "space_group": "Pn-3m", "property": "elastic stiffness", "method": {"name": "r²SCAN, from the stresses under strains of about 1% with the atoms relaxed, at 0 K", "program": "dft", "known_error": "In our tests of r²SCAN on semiconductors and insulators without moments, the bulk modulus was typically 6% from the measured one (167 crystals), and the shear modulus 4%, mostly too high (57)."}, "notes": ["The constants are the independent ones, in Voigt's notation.", "The remaining notes are on the crystal's structure and ground state.", "The gap in r²SCAN is typically 20 to 30% too narrow, by our tests."], "values": {"bulk_modulus_GPa": null, "shear_modulus_GPa": null, "young_modulus_GPa": null, "poisson_ratio": null, "elastically_stable": false, "elastic_constants_GPa": {"C11": 109, "C12": 111, "C44": -3.1}, "density_g_per_cm3": 1.23}, "structure": {"origin_choice": 2, "cell": {"a": 6.641}, "sites": [["Si", "2a", 0.25, 0.25, 0.25], ["C", "4b", 0, 0, 0], ["N", "8e", 0.1043, 0.1043, 0.1043]], "relaxed_in": "r²SCAN", "starting_structure": "a calculated one from the Materials Project"}, "ground_state": {"method": "r²SCAN", "program": "dft", "energy_above_hull_meV_per_atom": 222, "magnetic_order": "none"}, "notes_on_the_results": {"notes": ["The crystal is mechanically unstable, and has no moduli: the strain ε₆ lowers its energy."]}, "run_times": {"this_property": ["r²SCAN relaxation in a fixed cell for the elastic constants, 2 runs (14 atoms, 54 k-points, 6 steps): 15 to 18 s each on 16 vCPUs (Intel Xeon).", "r²SCAN relaxation in a fixed cell for the elastic constants (14 atoms, 54 k-points, 2 steps): 5 s on 4 vCPUs (AMD EPYC).", "Together these used 9.1 vCPU-minutes."]}}